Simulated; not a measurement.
{"series": "Scattering at Al3Hf(112), under a thin layer or a sheet", "what_changes": "the layer", "about": "These values are gathered from the members' own records, and the series may have further members that aren't given here. A pair of members is compared in the methods that have both. The methods disagree on it if two put it in opposite orders, each by more than any stated margin, and it's otherwise too close to tell if one is within that margin. Signs are counted likewise. A percentage is null where the mean size is within the margin. Agreement between methods doesn't show that they're right.", "quantities": [{"quantity": "drift_lost", "methods_and_checks": ["Plane-wave PAW DFT in the DFT code gave the probabilities with which the face reflects each Bloch state at the Fermi level of a half-infinite crystal into each other one. Boltzmann's equation then gave what that costs a current along the face, with the crystal's own band velocities and one mean free path for all states. Nothing is fitted. Structures were relaxed in r²SCAN (with rVV10 under a sheet), in cells about 1 nm wide, but for steps and ordered layers. A learned potential first relaxed any defects and roughness, and annealed or melted any cover that was laid at random, which may have ordered. All methods share those structures. Faces and their endings were chosen by their geometry, and not by their energies. drift_lost is 0 for a face that keeps every electron's velocity along it, and 1 for a diffuse one, and it passes 1 where electrons are turned back. One minus it is the specularity that gives a thick film the same resistivity under Fuchs' boundary condition on this crystal's own Fermi surface. That isn't the one that the free-electron formula would fit, nor the share that keeps its wavevector. The added resistivity times the thickness is for one such face on a film that is much thicker than the mean free path, and doesn't depend on that path. Both are means over the current's directions in the face, unless one is named. A point defect's cross-section is the rise in drift_lost over the flat bare face's, times the area for each defect. The atoms are frozen. Left out are roughness on scales beyond the cell, any conduction by surface states or by a covering layer itself, collisions while an electron lingers at the face, and a thin film's own quantised bands. This method missed its lab check. The main method differed from 14 measured rises in resistivity of thin single-crystal films, of 6 elemental metals, by a factor of 1.8 on average (all too low), with a guessed roughness or cover and the other face diffuse. In the one magnet it was over fourfold too low. It differed from 12 measured effects of covering or roughening a face by a factor of 2.0 on average, and on differences between one metal's covers did hardly better than predicting none. Nearly all of those measurements are from one laboratory. No compound has a firm check. Earlier calculations of scattering at faces missed too. For adsorbates in eight small cells, a cutoff of 570 eV, a thicker slab and a denser self-consistent mesh each moved drift_lost by at most 1.5%, four times the summed k-points by at most 3% (but one bare face's by 7%), and a deeper and finer relaxation by at most 6%. Cells 1.5 times as wide moved it by at most 3% for four rough faces and by +13% for an oxidised one, and raised four lone adsorbates' cross-sections by 0 to 23%. A smearing of 0.2 eV can itself change a face's reflections. Quantum wave packets, in tight-binding models fitted to DFT, were run on wide unrelaxed films 4 to 10 nm thick, with a lifetime of 15 fs. Their rise over the bulk's resistivity was the following multiple of this model's for the same finite film: 1.07 to 1.4 for rough Cu(111) and Cu(100), 1.4 to 1.6 for rough Rh(111), 1.6 to 2.4 for rough Mo(100), 0.8 to 0.9 for flat Cu(111), 1.2 to 1.3 for flat Rh(111), and 1.6 to 1.9 for flat Mo(100). On flat Cu(100) they gave a rise of 2 to 4%, where this model gives under 0.5%."], "members": [{"member": "flat and bare", "r²SCAN": 0.705, "PBEsol": 0.713, "LAK": 0.717, "PBEsol+SOC": 0.718}, {"member": "a thin quenched layer of Al2O3", "r²SCAN": 0.855, "PBEsol": 0.846, "LAK": 0.861, "PBEsol+SOC": 0.854}, {"member": "a thin quenched layer of SiO2", "r²SCAN": 0.894, "PBEsol": 0.891, "LAK": 0.899, "PBEsol+SOC": 0.892}, {"member": "a thin quenched layer of TiN", "note": "So thin a layer of TiN can crystallise as it cools, and its scattering then hangs on how its count of atoms fits the cell. Sample 1 of the layer is at least partly crystalline: in its most ordered slice of 16 heavy atoms, the strongest Bragg peak off the normal is 0.81 of the way from that of random places to a lattice's.", "r²SCAN": 0.893, "PBEsol": 0.887, "LAK": 0.907, "PBEsol+SOC": 0.891}], "agreement": {"margin": 0.02, "all methods": {"on_each_member's_sign": {"agree": 4, "disagree": 0}, "on_each_pair's_order": {"agree": 5, "disagree": 0, "too_close_to_tell": 1}}, "PBEsol against r²SCAN": {"on_each_member's_sign": {"agree": 4, "disagree": 0}, "on_each_pair's_order": {"agree": 5, "disagree": 0, "too_close_to_tell": 1}, "mean_difference": -0.0025, "mean_absolute_difference_as_percent_of_the_mean_size": 0.8, "mean_absolute_difference_in_changes_between_members_as_percent_of_their_mean_size": 8.9}, "LAK against r²SCAN": {"on_each_member's_sign": {"agree": 4, "disagree": 0}, "on_each_pair's_order": {"agree": 5, "disagree": 0, "too_close_to_tell": 1}, "mean_difference": 0.00925, "mean_absolute_difference_as_percent_of_the_mean_size": 1.1, "mean_absolute_difference_in_changes_between_members_as_percent_of_their_mean_size": 5.5}, "PBEsol+SOC against r²SCAN": {"on_each_member's_sign": {"agree": 4, "disagree": 0}, "on_each_pair's_order": {"agree": 5, "disagree": 0, "too_close_to_tell": 1}, "mean_difference": 0.002, "mean_absolute_difference_as_percent_of_the_mean_size": 0.5, "mean_absolute_difference_in_changes_between_members_as_percent_of_their_mean_size": 7.6}}}]}